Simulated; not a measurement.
{"formula": "Sr2BiF8", "space_group": "Immm", "property": "optical response and colour of a metal", "method": {"name": "r²SCAN", "program": "dft", "known_error": "In our tests on 21 metals, its reflectance near 633 nm missed the measured one by 4 percentage points in the median, but by 19 to 28 in copper, TiN and AuAl₂, and in an earlier test by 38 in VN."}, "notes": ["The spectrum is that of independent particles, without local fields or spin–orbit coupling. The free electrons' damping isn't calculated, but taken as 0.1 eV. The transitions between bands are smeared by 0.1 eV, and their lifetimes, which would smooth peaks and dips, are left out.", "A reflectance is a flat surface's at normal incidence, and the colour is that of its mirror reflection in daylight. They and ε are means over polarisations. The film is free-standing and has that mean ε, and the sunlight is AM1.5G. The sphere is far smaller than the wavelength, and a value for a range is a mean over photon energy. The dip is the lowest clear local minimum from 390 to 750 nm, and its place is only rough.", "The lowest plasmon is taken as the first energy at which ε₁ rises through zero with an ε₂ under 2, or under 5 if that zero is sharp. The strongest peak of energy loss can lie far higher."], "caution": "The crystal's structure or ground state is in some doubt; see the notes after the results.", "values": {"unscreened_plasma_energy_of_free_electrons_eV": 1.07, "least_unscreened_plasma_energy_over_polarisations_eV": 0.07, "polarisation_of_plasmon_and_onset": "along a", "lowest_plasmon_eV": 0.98, "interband_onset_eV": 2.87, "width_of_clear_window_above_plasmon_eV": 1.89, "reflectance_percent": {"450 nm": 5, "550 nm": 6, "633 nm": 6, "650 nm": 8}, "permittivity_at_633_nm": {"ε1": 1.7, "ε2": 1.1}, "dip_in_reflectance": {"wavelength_nm": 520, "reflectance_percent": 4}, "interband_ε2": {"0.5 eV": 0.0, "0.75 eV": 0.0, "1 eV": 0.0, "1.25 eV": 0.01, "1.5 eV": 1.2, "2 eV": 0.89, "3 eV": 0.4, "5 eV": 2.3}, "colour_CIELAB": {"L*": 28, "a*": 4, "b*": 1, "C*": 4}, "sunlight_absorbed_by_an_opaque_piece_percent": 89, "daylight_through_a_10_nm_film_percent": 92, "width_of_hyperbolic_range_eV": 0.62, "absorption_of_a_small_sphere_in_water_um2_per_um3": {"400 to 700 nm": 5.2, "700 to 1350 nm": 2.4}, "mean_interband_ε2_from_800_to_2500_nm": 0.17}, "structure": {"cell": {"a": 4.022, "b": 5.24, "c": 14.535}, "sites": [["Sr", "4i", 0, 0, 0.3233], ["Bi", "2a", 0, 0, 0], ["F", "4h", 0, 0.2707, 0.5], ["F", "4j", 0.5, 0, 0.2221], ["F", "8l", 0, 0.2532, 0.117]], "relaxed_in": "r²SCAN", "starting_structure": "a calculated one from the Alexandria database"}, "ground_state": {"method": "r²SCAN", "program": "dft", "energy_above_hull_meV_per_atom": 78, "magnetic_order": "none", "kind_of_order_is_decided_in_this_method": false}, "notes_on_the_results": {"notes": ["The free electrons' plasma energy is 1.07 eV (1.7 along a, 0.7 along b and 0.1 along c). The plasmon is given for light polarised along a, where the crystal conducts best. With the transitions between bands, the lowest plasmon lies at 0.98 eV, where that polarisation's ε₁ rises through zero and ε₂, with the free electrons' part, is 0.31. By axis, the lowest plasmons are: 0.98 eV along a, 0.37 eV along b and 5.48 eV along c.", "Up to 8 eV, the mean ε₂ of the transitions between bands has local peaks of 2.3 at 1.8 eV, 4.1 at 5.2 eV, 0.61 at 6.6 eV and 1.8 at 7.7 eV. For light polarised along a, the ε₂ of the transitions between bands first reaches 1 at 2.87 eV. It stays under 1 from the plasmon up to 2.87 eV, which is a clear window of 1.89 eV.", "At 633 nm, depending on the polarisation, it reflects 3% along a, 4% along b and 11% along c, a contrast of 8 points.", "Between 0.5 and 5 eV, a small sphere of it in water absorbs with its most prominent peak at 0.67 eV, where its cross-section for each volume is 25 μm² per μm³ and ε is −3.5 + 0.96i for the polarisation that absorbs most. The sphere's plasmon needs ε₁ near −3.5 and a small ε₂.", "From 0.3 eV, the lowest energy that is looked at, to 0.92 eV the crystal is hyperbolic: ε₁ is negative for one polarisation and positive for another, and in both larger in size than ε₂. The loss matters least at 0.57 eV, where ε is −5.8 + 1.5i along a, 1.9 + 0.26i along b and 3.7 + 0.00i along c. Its upper end is set by the negative ε₁, and just beyond it ε is −0.36 + 0.36i along a.", "The remaining notes are on the crystal's structure and ground state.", "The magnetic order is undecided, since the lowest states are too close to rank with confidence.", "The ground state's Fermi level lies about 0.5 eV above a gap of about 0.9 eV, with 1 electron between them for every 11 atoms, and about 0.4 eV below a gap of about 5.6 eV, with 1 hole between them for every 11 atoms.", "By the formula's charges, its Bi has a partly filled s shell, so in the real crystal those ions may split into two valences and open a gap. In our tests BaBiO₃, SrBiO₃ and BiO₂ were metals with one Bi site, but had gaps in lower forms with two."]}, "run_times": {"this_property": ["r²SCAN single point with independent-particle optics (11 atoms, 405 k-points, 104 bands, k·p interpolation between the k-points): 76 s on 4 vCPUs (AMD EPYC)."]}}